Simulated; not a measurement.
{"formula": "Y4Pd12Al", "space_group": "Im-3m", "property": "electric field gradients and quadrupole couplings", "method": {"name": "r²SCAN", "program": "our DFT code", "known_error": "In our tests on 74 crystals, 83 quadrupole couplings of various elements lay typically 10% from the measured ones, and within 25% four times in five, though small ones can be far off."}, "notes": ["The gradients are for atoms at rest. Vzz is the tensor's principal value of largest size. A coupling is the size of eQVzz/h, for the isotope's tabulated quadrupole moment Q (Stone, IAEA, INDC(NDS)-0833, 2021). A site's number counts its element's sites in the structure's order."], "caution": "Some of these results are doubtful; see the notes after them.", "structure": {"cell": {"a": 8.382}, "sites": [["Y", "8c", 0.25, 0.25, 0.25], ["Pd", "12d", 0.25, 0, 0.5], ["Pd", "12e", 0.284, 0, 0], ["Al", "2a", 0, 0, 0]], "relaxed_in": "r²SCAN", "starting_structure": "a guess, made by putting other elements into another crystal's structure, and relaxing or resizing it with learned potentials"}, "values": {"sites": {"Y": {"Vzz_1e21_V_per_m2": -0.51, "asymmetry": 0.0}, "Pd1": {"Vzz_1e21_V_per_m2": -9.07, "asymmetry": 0.0, "Vzz_axis": "along ⟨100⟩", "isotope": "105Pd", "quadrupole_coupling_size_MHz": 145, "highest_NQR_line_MHz": 43.4}, "Pd2": {"Vzz_1e21_V_per_m2": -3.24, "asymmetry": 0.0, "Vzz_axis": "along ⟨100⟩ (towards a neighbouring Al)", "isotope": "105Pd", "quadrupole_coupling_size_MHz": 51.8, "highest_NQR_line_MHz": 15.5}, "Al": {"Vzz_1e21_V_per_m2": 0.0}}}, "ground_state": {"method": "r²SCAN", "program": "our DFT code", "energy_above_hull_meV_per_atom": 0, "magnetic_order": "none"}, "notes_on_the_results": {"notes": ["By Löwdin's projections, Pd1's d orbitals hold 9.37 electrons, and dxy + dx²−y² − (dxz + dyz)/2 − dz² is +0.01, with z along the axis of Vzz; Pd2's d orbitals hold 9.38 electrons, and dxy + dx²−y² − (dxz + dyz)/2 − dz² is +0.04, with z along the axis of Vzz. These counts move charge from anions to cations, so they compare only between sites with like neighbours, and to about 0.03 electron. A positive imbalance makes Vzz more positive, but uneven p orbitals, which aren't counted, often outweigh it.", "The gradient at Pd1 and Pd2 is what is left of large parts that cancel. In our repeats of gradients over 0.3 × 10²¹ V/m² that passed our other checks, our DFT code's and VASP's sizes differed by over a quarter at 3 of 36 sites of Pd and 12 of 55 of Pt.", "At Y, a coarser mesh of k-points may change the gradient by up to a quarter, or by 0.04 × 10²¹ V/m² where it is small."]}, "run_times": {"this_property": ["Our DFT code, r²SCAN single point with electric field gradients (17 atoms, 9×9×9 k-mesh): 10 s on 16 vCPUs (AMD EPYC).", "Our DFT code, r²SCAN single point with electric field gradients (17 atoms, 7×7×7 k-mesh): 18 s on 4 vCPUs (AMD EPYC).", "Our DFT code, r²SCAN single point (17 atoms, 9×9×9 k-mesh): 15 s on 16 vCPUs (AMD EPYC).", "Together these used 7.9 vCPU-minutes."]}}